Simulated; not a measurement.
{"formula": "Hf4CrZn3", "space_group": "P4/mmm", "property": "Bader charges", "method": {"name": "r²SCAN, with Bader's analysis of the density", "program": "our DFT code", "known_error": "In our tests on over 100 crystals, our DFT code's and VASP's mean charges of an element differed by 0.01 e in the median, and by about 0.3 e at most, in perchlorates, where our DFT code's match a calculation with all the electrons."}, "notes": ["Sites are numbered by element in the order of the structure's list, and are given only where an element's atoms differ by 0.05 e or more.", "A Bader charge is not an oxidation state: in a salt it's usually smaller, and in an alloy it also counts how the atoms share the space.", "Our own script averages the atoms' charges, and gives any maximum of the density on a bond between two like atoms of a non-metal or metalloid to those atoms.", "Electrons between the atoms, as in an electride, count as an atom's unless the density has a maximum there.", "The values leave out spin–orbit coupling.", "The remaining notes are on the crystal's structure and ground state.", "r²SCAN puts the magnetic metals Cr, Fe and Co too low in energy beside many of their compounds, so one that has been made can seem unstable, most of all where that element is among its competing phases.", "r²SCAN can give a metal moments that are too large, or that the real one lacks, and can choose the wrong order."], "caution": "The crystal's structure or ground state is in some doubt; see the notes after the results.", "structure": {"cell": {"a": 3.253, "c": 13.279}, "sites": [["Hf", "2g", 0, 0, 0.1215], ["Hf", "2g", 0, 0, 0.3743], ["Cr", "1c", 0.5, 0.5, 0], ["Zn", "1d", 0.5, 0.5, 0.5], ["Zn", "2h", 0.5, 0.5, 0.2493]], "relaxed_in": "r²SCAN", "starting_structure": "a calculated one from the Alexandria database"}, "values": {"mean_charges_e": {"Hf": 1.04, "Cr": -0.91, "Zn": -1.09}, "charges_of_unlike_sites_e": {"Hf1": 1.0, "Hf2": 1.09}, "mean_basin_volumes_Å3": {"Hf": 16.5, "Cr": 18.2, "Zn": 18.8}}, "ground_state": {"method": "r²SCAN", "program": "our DFT code", "energy_above_hull_meV_per_atom": 47, "magnetic_order": "ferromagnetic", "kind_of_order_is_decided_in_this_method": false}, "notes_on_the_results": {"notes": ["The remaining notes are on the crystal's structure and ground state.", "The magnetic order is undecided, since the lowest states are too close to rank with confidence."]}, "run_times": {"this_property": ["Our DFT code, r²SCAN single point with Bader charges (8 atoms, 800 k-points, spin-polarised): 4.0 min on 4 vCPUs (Intel Xeon)."]}}